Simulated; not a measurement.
{"formula": "SrAgBiS3", "space_group": "P2_1/m", "property": "infrared spectrum", "method": {"name": "r²SCAN+rVV10, from the harmonic vibrations at Γ and the Born charges, with the response to a field in r²SCAN", "program": "dft", "known_error": "In our tests of r²SCAN on 200 measured infrared and Raman lines of 41 crystals, half of the frequencies were within 1.6% and nine in ten within 7%, soft ones worst, but no intensity was compared with a measurement."}, "notes": ["By symmetry, the optical modes are 12Ag + 6Bg, seen in Raman spectra alone; and 5Au + 10Bu, seen in infrared spectra alone.", "Only a few kinds of bond are examined in naming a mode's motion, so it may also stretch others.", "The lines are at their harmonic, transverse frequencies. Stability away from Γ wasn't calculated. Intensities are areas, averaged over directions and for a mole of the formula as it's written. A relative one has the largest as 100, and is null where symmetry forbids the line. Brackets give the direction of the field that is absorbed. Only the main shares of the kinetic energy are given.", "The values leave out spin–orbit coupling.", "The remaining notes are on the crystal's structure and ground state.", "r²SCAN+rVV10 puts Cu's and Ag's filled d levels too high, so such a compound's gap is typically 0.6 to 1.1 eV too narrow, and can close.", "With spin–orbit coupling a gap in r²SCAN+rVV10 is usually too narrow, so it needn't be nearer the real one than the gap without."], "caution": "Some of these results are doubtful; see the notes after them.", "structure": {"cell": {"a": 8.283, "b": 4.062, "c": 8.935, "beta": 103.72}, "sites": [["Ag", "2e", 0.0939, 0.25, 0.0869], ["Sr", "2e", 0.193, 0.25, 0.7397], ["Bi", "2e", 0.6734, 0.25, 0.6624], ["S", "2e", 0.0985, 0.25, 0.3774], ["S", "2e", 0.5682, 0.25, 0.3445], ["S", "2e", 0.7528, 0.25, 0.9973]], "relaxed_in": "r²SCAN+rVV10", "starting_structure": "a calculated one from the Alexandria database"}, "values": {"infrared_active_lines": 15, "strongest_line_cm-1": 124, "its_intensity_km_per_mol": 688, "total_intensity_km_per_mol": 3028, "highest_polar_longitudinal_frequency_cm-1": 274, "lines": [{"frequency_cm-1": 39, "symmetry": "Ag", "relative_intensity": null, "raman_active": true, "kinetic_energy": "Bi 64%, Sr 24%"}, {"frequency_cm-1": 41, "symmetry": "Bu (⊥ b)", "relative_intensity": 1, "raman_active": false, "kinetic_energy": "Ag 59%, Sr 18%"}, {"frequency_cm-1": 44, "symmetry": "Bg", "relative_intensity": null, "raman_active": true, "kinetic_energy": "Bi 99%"}, {"frequency_cm-1": 49, "symmetry": "Au (∥ b)", "relative_intensity": 0, "raman_active": false, "kinetic_energy": "Ag 65%, Bi 25%"}, {"frequency_cm-1": 58, "symmetry": "Au (∥ b)", "relative_intensity": 51, "raman_active": false, "kinetic_energy": "Sr 37%, Bi 32%, S 27%", "motion": "stretches Bi–S"}, {"frequency_cm-1": 65, "symmetry": "Ag", "relative_intensity": null, "raman_active": true, "kinetic_energy": "Ag 57%, Bi 18%, Sr 17%"}, {"frequency_cm-1": 75, "symmetry": "Bg", "relative_intensity": null, "raman_active": true, "kinetic_energy": "Sr 75%, S 16%"}, {"frequency_cm-1": 75, "symmetry": "Ag", "relative_intensity": null, "raman_active": true, "kinetic_energy": "Bi 49%, Ag 28%, Sr 19%"}, {"frequency_cm-1": 77, "symmetry": "Bu (⊥ b)", "relative_intensity": 0, "raman_active": false, "kinetic_energy": "Ag 63%, Bi 29%"}, {"frequency_cm-1": 83, "symmetry": "Bu (⊥ b)", "relative_intensity": 24, "raman_active": false, "kinetic_energy": "Bi 36%, Sr 30%, S 28%"}, {"frequency_cm-1": 107, "symmetry": "Bg", "relative_intensity": null, "raman_active": true, "kinetic_energy": "Ag 77%"}, {"frequency_cm-1": 108, "symmetry": "Ag", "relative_intensity": null, "raman_active": true, "kinetic_energy": "Ag 91%"}, {"frequency_cm-1": 111, "symmetry": "Ag", "relative_intensity": null, "raman_active": true, "kinetic_energy": "Sr 68%, Bi 20%"}, {"frequency_cm-1": 124, "symmetry": "Au (∥ b)", "relative_intensity": 100, "raman_active": false, "kinetic_energy": "S 57%, Sr 39%", "motion": "stretches Bi–S"}, {"frequency_cm-1": 125, "symmetry": "Bu (⊥ b)", "relative_intensity": 61, "raman_active": false, "kinetic_energy": "Sr 59%, S 30%"}, {"frequency_cm-1": 133, "symmetry": "Ag", "relative_intensity": null, "raman_active": true, "kinetic_energy": "Sr 63%, Bi 29%"}, {"frequency_cm-1": 133, "symmetry": "Bu (⊥ b)", "relative_intensity": 89, "raman_active": false, "kinetic_energy": "Sr 55%, S 37%"}, {"frequency_cm-1": 153, "symmetry": "Bg", "relative_intensity": null, "raman_active": true, "kinetic_energy": "S 93%", "motion": "stretches Bi–S"}, {"frequency_cm-1": 156, "symmetry": "Ag", "relative_intensity": null, "raman_active": true, "kinetic_energy": "S 93%", "motion": "stretches Bi–S"}, {"frequency_cm-1": 170, "symmetry": "Au (∥ b)", "relative_intensity": 26, "raman_active": false, "kinetic_energy": "S 88%", "motion": "stretches Ag–S"}, {"frequency_cm-1": 177, "symmetry": "Bu (⊥ b)", "relative_intensity": 23, "raman_active": false, "kinetic_energy": "S 83%", "motion": "stretches Bi–S and Ag–S"}, {"frequency_cm-1": 198, "symmetry": "Ag", "relative_intensity": null, "raman_active": true, "kinetic_energy": "S 90%", "motion": "stretches Ag–S and Bi–S"}, {"frequency_cm-1": 201, "symmetry": "Bu (⊥ b)", "relative_intensity": 50, "raman_active": false, "kinetic_energy": "S 76%", "motion": "stretches Bi–S and Ag–S"}, {"frequency_cm-1": 205, "symmetry": "Bg", "relative_intensity": null, "raman_active": true, "kinetic_energy": "S 84%", "motion": "stretches Ag–S"}, {"frequency_cm-1": 210, "symmetry": "Au (∥ b)", "relative_intensity": 8, "raman_active": false, "kinetic_energy": "S 99%", "motion": "stretches Bi–S"}, {"frequency_cm-1": 212, "symmetry": "Ag", "relative_intensity": null, "raman_active": true, "kinetic_energy": "S 91%", "motion": "stretches Bi–S"}, {"frequency_cm-1": 216, "symmetry": "Bg", "relative_intensity": null, "raman_active": true, "kinetic_energy": "S 98%", "motion": "stretches Bi–S"}, {"frequency_cm-1": 217, "symmetry": "Bu (⊥ b)", "relative_intensity": 2, "raman_active": false, "kinetic_energy": "S 94%", "motion": "stretches Ag–S and Bi–S"}, {"frequency_cm-1": 228, "symmetry": "Ag", "relative_intensity": null, "raman_active": true, "kinetic_energy": "S 96%", "motion": "stretches Ag–S"}, {"frequency_cm-1": 241, "symmetry": "Ag", "relative_intensity": null, "raman_active": true, "kinetic_energy": "S 95%", "motion": "stretches Ag–S and Bi–S"}, {"frequency_cm-1": 253, "symmetry": "Bu (⊥ b)", "relative_intensity": 1, "raman_active": false, "kinetic_energy": "S 98%", "motion": "stretches Bi–S"}, {"frequency_cm-1": 255, "symmetry": "Bu (⊥ b)", "relative_intensity": 4, "raman_active": false, "kinetic_energy": "S 98%", "motion": "stretches Bi–S"}, {"frequency_cm-1": 270, "symmetry": "Ag", "relative_intensity": null, "raman_active": true, "kinetic_energy": "S 99%", "motion": "stretches Bi–S"}]}, "ground_state": {"method": "r²SCAN+rVV10", "program": "dft", "energy_above_hull_meV_per_atom": 41, "magnetic_order": "none"}, "notes_on_the_results": {"notes": ["The second strongest line, at 133 cm⁻¹, is 89% as strong as the strongest, so a small error could make them change places.", "The Born charges, as means over directions and each element's atoms, are 0.74 for Ag, 2.97 for Sr, 4.78 for Bi and −2.83 for S. A line's dipole needn't follow from the mean Born charges, since their principal values run from 2.52 to 3.71 for Sr, from 2.57 to 6.15 for Bi and from −3.78 to −1.56 for S."]}, "run_times": {"this_property": ["r²SCAN+rVV10 finite-difference Γ-point phonons with their ground state (12 atoms, 48 k-points): 39 s on 16 vCPUs (AMD EPYC).", "r²SCAN DFPT permittivity and Born charges with their ground state (12 atoms, 48 k-points, further k-points of its own for the field's response): 19 s on 16 vCPUs (AMD EPYC).", "Together these used 15 vCPU-minutes."]}}